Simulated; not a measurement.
{"formula": "Ga2GeSe", "space_group": "I-42d", "property": "dielectric response", "method": {"name": "r²SCAN perturbation theory, at 0 K", "program": "dft", "known_error": "In our tests against measurements, in r²SCAN, electronic permittivities of main-group and closed-shell compounds were typically 4% too high (65 crystals), and static ones under 20 were 4% off (85, mostly measured at room temperature)."}, "notes": ["In our tests on crystals that have gaps under 1.5 eV and no Pb or Bi, the electronic permittivity was up to 40% off.", "The indices and the reflectance, at normal incidence, hold well below the gap and above the vibrations, and the polarisability is by Clausius and Mossotti's relation. A single permittivity is a mean over directions, and the single index and the reflectance follow from the mean electronic permittivity. The principal indices are listed lowest first, and the birefringence is their spread.", "Tensors have x along a and y in the plane of a and b, and a Born tensor is that of the atom at its site's listed position, with a row for each direction of the field.", "The listed frequencies are harmonic, at Γ and transverse, with each degenerate set given once. Stability away from Γ wasn't calculated.", "The static permittivity is for a cell that keeps its shape, so it leaves out any part from a piezoelectric strain."], "structure": {"cell": {"a": 5.728, "c": 11.581}, "sites": [["Ga", "8d", 0.2283, 0.25, 0.125], ["Ge", "4a", 0, 0, 0], ["Se", "4b", 0, 0, 0.5]], "relaxed_in": "r²SCAN", "starting_structure": "a calculated one from the Alexandria database"}, "values": {"static_permittivity": 15.9, "electronic_permittivity": 12.3, "ionic_permittivity": 3.58, "refractive_index": 3.51, "principal_refractive_indices": [3.479, 3.479, 3.573], "birefringence": 0.094, "reflectance_below_the_gap": 0.31, "electronic_polarisability_Å3_per_formula_unit": 17.9, "static_permittivity_tensor": [[15.6, 0, 0], [0, 15.6, 0], [0, 0, 16.5]], "electronic_permittivity_tensor": [[12.1, 0, 0], [0, 12.1, 0], [0, 0, 12.8]], "born_charges_e": [{"site": "Ga", "mean": 2.06, "tensor": [[2.12, 0, 0], [0, 2.08, -0.3], [0, -0.12, 2.0]]}, {"site": "Ge", "mean": -1.01, "tensor": [[-1.06, -0.1, 0], [0.1, -1.06, 0], [0, 0, -0.9]]}, {"site": "Se", "mean": -3.12, "tensor": [[-3.13, 0.02, 0], [-0.02, -3.13, 0], [0, 0, -3.09]]}], "infrared_active_frequencies_cm-1": [70, 90, 104, 162, 169, 184, 240, 286, 297], "permittivity_that_each_adds": [0.01, 0.04, 0.05, 0.58, 1.07, 1.06, 0.47, 0.17, 0.13], "other_optical_frequencies_cm-1": [103, 164, 178, 186, 235, 248], "highest_polar_longitudinal_frequency_cm-1": 302}, "ground_state": {"method": "r²SCAN", "program": "dft", "energy_above_hull_meV_per_atom": 0, "magnetic_order": "none"}, "notes_on_the_results": {"notes": ["Of the 3.58 that the ions add to the mean permittivity, 1.07 comes from the vibration at 169 cm⁻¹ (kinetic energy 56% Se and 43% Ga), 1.06 from that at 184 cm⁻¹ (69% Se and 28% Ga) and 0.58 from that at 162 cm⁻¹ (75% Se and 19% Ge). The polar vibrations' mean frequency, weighted by what each adds and taken over inverse squares, is 182 cm⁻¹. That leaves out those under 104 cm⁻¹, which together add only 0.05.", "The lowest optical vibration's kinetic energy is 66% Ga, 20% Se and 15% Ge, and the highest one's 51% Ga and 49% Ge.", "The remaining notes are on the crystal's structure and ground state.", "At its size, the gap in r²SCAN is typically 20 to 40% too narrow, by our tests, and can be under half the real one."]}, "run_times": {"this_property": ["r²SCAN DFPT Γ-point phonons, permittivity and Born charges with their ground state (8 atoms, 147 k-points, 256-point k-mesh for the field's response in a reduced basis): 8.1 min on 16 vCPUs (AMD EPYC).", "r²SCAN DFPT permittivity and Born charges with their ground state (8 atoms, 432 k-points, 2,184-point k-mesh for the field's response in a reduced basis): 10 min on 32 vCPUs (AMD EPYC).", "Together these used 7.5 vCPU-hours."]}}